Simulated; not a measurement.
{"formula": "MgCdTe2", "space_group": "Pmn2_1", "property": "infrared spectrum", "method": {"name": "r²SCAN+rVV10, from the harmonic vibrations at Γ and the Born charges, with the response to a field in r²SCAN", "program": "dft", "known_error": "In our tests of r²SCAN on 200 measured infrared and Raman lines of 41 crystals, half of the frequencies were within 1.6% and nine in ten within 7%, soft ones worst, but no intensity was compared with a measurement."}, "notes": ["By symmetry, the optical modes are 4A2, seen in Raman spectra alone; and 7A1 + 3B1 + 7B2, seen in both Raman and infrared spectra.", "Only a few kinds of bond are examined in naming a mode's motion, so it may also stretch others.", "The lines are at their harmonic, transverse frequencies. Stability away from Γ wasn't calculated. Intensities are areas, averaged over directions and for a mole of the formula as it's written. A relative one has the largest as 100, and is null where symmetry forbids the line. Brackets give the direction of the field that is absorbed. Only the main shares of the kinetic energy are given.", "The values leave out spin–orbit coupling.", "The remaining notes are on the crystal's structure and ground state.", "The gap in r²SCAN+rVV10 is typically 20 to 30% too narrow, by our tests.", "With spin–orbit coupling a gap in r²SCAN+rVV10 is usually too narrow, so it needn't be nearer the real one than the gap without."], "caution": "Some of these results are doubtful; see the notes after them.", "structure": {"cell": {"a": 4.587, "b": 7.908, "c": 7.498}, "sites": [["Mg", "2a", 0, 0.0815, 0], ["Cd", "2a", 0, 0.4142, 0.4996], ["Te", "2a", 0, 0.0777, 0.372], ["Te", "2a", 0, 0.4134, 0.8768]], "relaxed_in": "r²SCAN+rVV10", "starting_structure": "a calculated one from the Alexandria database"}, "values": {"infrared_active_lines": 17, "strongest_line_cm-1": 244, "its_intensity_km_per_mol": 167, "total_intensity_km_per_mol": 753, "highest_polar_longitudinal_frequency_cm-1": 275, "lines": [{"frequency_cm-1": 29, "symmetry": "A2", "relative_intensity": null, "raman_active": true, "kinetic_energy": "Cd 50%, Te 49%"}, {"frequency_cm-1": 31, "symmetry": "A1 (∥ c)", "relative_intensity": 0, "raman_active": true, "kinetic_energy": "Te 60%, Cd 35%"}, {"frequency_cm-1": 32, "symmetry": "B1 (∥ a)", "relative_intensity": 0, "raman_active": true, "kinetic_energy": "Te 69%, Cd 21%"}, {"frequency_cm-1": 46, "symmetry": "A2", "relative_intensity": null, "raman_active": true, "kinetic_energy": "Te 78%, Mg 15%"}, {"frequency_cm-1": 51, "symmetry": "A1 (∥ c)", "relative_intensity": 0, "raman_active": true, "kinetic_energy": "Te 66%, Cd 24%"}, {"frequency_cm-1": 58, "symmetry": "B2 (∥ b)", "relative_intensity": 0, "raman_active": true, "kinetic_energy": "Te 49%, Cd 44%"}, {"frequency_cm-1": 104, "symmetry": "A1 (∥ c)", "relative_intensity": 0, "raman_active": true, "kinetic_energy": "Te 82%"}, {"frequency_cm-1": 114, "symmetry": "B2 (∥ b)", "relative_intensity": 1, "raman_active": true, "kinetic_energy": "Te 72%, Cd 26%"}, {"frequency_cm-1": 124, "symmetry": "B2 (∥ b)", "relative_intensity": 0, "raman_active": true, "kinetic_energy": "Te 98%"}, {"frequency_cm-1": 135, "symmetry": "B2 (∥ b)", "relative_intensity": 29, "raman_active": true, "kinetic_energy": "Cd 60%, Te 39%", "motion": "stretches Cd–Te"}, {"frequency_cm-1": 141, "symmetry": "A1 (∥ c)", "relative_intensity": 0, "raman_active": true, "kinetic_energy": "Cd 53%, Te 47%", "motion": "stretches Cd–Te"}, {"frequency_cm-1": 142, "symmetry": "B1 (∥ a)", "relative_intensity": 42, "raman_active": true, "kinetic_energy": "Te 50%, Cd 50%", "motion": "stretches Cd–Te"}, {"frequency_cm-1": 142, "symmetry": "A1 (∥ c)", "relative_intensity": 44, "raman_active": true, "kinetic_energy": "Te 55%, Cd 45%", "motion": "stretches Cd–Te"}, {"frequency_cm-1": 143, "symmetry": "A2", "relative_intensity": null, "raman_active": true, "kinetic_energy": "Te 57%, Cd 43%", "motion": "stretches Cd–Te"}, {"frequency_cm-1": 148, "symmetry": "B2 (∥ b)", "relative_intensity": 8, "raman_active": true, "kinetic_energy": "Te 61%, Cd 39%", "motion": "stretches Cd–Te"}, {"frequency_cm-1": 238, "symmetry": "A2", "relative_intensity": null, "raman_active": true, "kinetic_energy": "Mg 83%, Te 17%", "motion": "stretches Mg–Te"}, {"frequency_cm-1": 242, "symmetry": "A1 (∥ c)", "relative_intensity": 99, "raman_active": true, "kinetic_energy": "Mg 84%, Te 16%", "motion": "stretches Mg–Te"}, {"frequency_cm-1": 244, "symmetry": "B1 (∥ a)", "relative_intensity": 100, "raman_active": true, "kinetic_energy": "Mg 84%, Te 16%", "motion": "stretches Mg–Te"}, {"frequency_cm-1": 246, "symmetry": "B2 (∥ b)", "relative_intensity": 94, "raman_active": true, "kinetic_energy": "Mg 87%", "motion": "stretches Mg–Te"}, {"frequency_cm-1": 255, "symmetry": "A1 (∥ c)", "relative_intensity": 12, "raman_active": true, "kinetic_energy": "Mg 90%", "motion": "stretches Mg–Te"}, {"frequency_cm-1": 260, "symmetry": "B2 (∥ b)", "relative_intensity": 18, "raman_active": true, "kinetic_energy": "Mg 96%", "motion": "stretches Mg–Te"}]}, "ground_state": {"method": "r²SCAN+rVV10", "program": "dft", "energy_above_hull_meV_per_atom": 3, "magnetic_order": "none"}, "notes_on_the_results": {"notes": ["The second strongest line, at 242 cm⁻¹, is 99% as strong as the strongest, so a small error could make them change places.", "The Born charges, as means over directions and each element's atoms, are 1.92 for Mg, 2.14 for Cd and −2.03 for Te."]}, "run_times": {"this_property": ["r²SCAN+rVV10 finite-difference Γ-point phonons with their ground state (8 atoms, 54 k-points): 45 s on 16 vCPUs (AMD EPYC).", "r²SCAN DFPT permittivity and Born charges with their ground state (8 atoms, 54 k-points, further k-points of its own for the field's response): 40 s on 16 vCPUs (AMD EPYC).", "Together these used 23 vCPU-minutes."]}}